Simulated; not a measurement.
{"material": "V₃Ge on GaAs(110)", "family": "metallic compounds on III–V and II–VI semiconductors", "design": {"semiconductor": "GaAs", "face": "(110)", "contact": "V3Ge"}, "name": "V₃Ge on GaAs(110)", "semiconductor": "GaAs", "semiconductor_face": "(110)", "contact": "V3Ge", "contact_structure": "relaxed from COD 1538974", "contact_space_group": "Pm-3n", "spin": "none, so any magnetic order is left out", "terminating_element": null, "segregated_element": null, "method": "Periodic cells of alternating semiconductor and contact, each with two interfaces and its own orientation of the contact, which takes the strain. The learned potential PET-MAD chose each cell's endings and arrangement. Our DFT code then relaxed all but the semiconductor's middle in r²SCAN (PAW, 480 eV). A barrier joins r²SCAN's Fermi level to the bulk's HSE06 band edges through the electrostatic potential in that middle, with spin–orbit coupling in the valence edge. It and the interface energy are means of the cell's two interfaces. The interface energy is against the bulk semiconductor and the strained contact, whose strain energy is the learned potential's, at the chemical potentials given, which are in the middle of any range that is left free, and against the pure element for any added atoms. That with no reservoir has each cell at the potentials that favour it least, of those that the two crystals allow. A relaxation has settled once its forces are under 0.12 eV/Å and the next step promises under 0.03 eV, or once they are under 0.35 eV/Å and two steps have gained under 0.03 eV.", "check_against_measurements": {"summary": "This method failed its comparison with measurements on such contacts. Against 47 published barriers of cleanly laid contacts on III–V crystals, nearly all pure metals and two on an antimony-covered face, it was 0.30 eV off (root mean square), and 0.19 eV too low on average. The difference between two contacts on one crystal was 0.22 eV off, which is worse than the 0.17 eV of predicting none, though the difference between two semiconductors under one metal did beat that. These compounds, the ordered alloys and interface energies are unchecked. So these values are this method's, and aren't known to be a real contact's.", "properties": {}}, "notes": ["arsenic's chemical potential is against its layers as r²SCAN relaxed them, which lie much further apart than in grey arsenic", "every interface is clean and at 0 K; the search lets the outer 3 to 4 Å of each crystal mix, which for a reactive metal can take up most or all of the contact, as that may be only 11 Å thick", "the search is short and can miss the lowest arrangement, and the barriers have no image lowering or band bending", "the k-mesh is shifted to leave out the zone's centre, so states at a band's very edge aren't sampled; a negative barrier means that the Fermi level lies in the band, and its size is rough", "VASP supplied the band edges' small steps from the k-mesh to the true extrema, and the spin–orbit shift"], "caution": "Some of these results are doubtful; see the notes after them.", "electron_barrier_eV": 0.52, "hole_barrier_eV": 0.71, "hse06_band_gap_eV": 1.23, "interface_energy_J_per_m2": 1.01, "interface_energy_with_no_reservoir_J_per_m2": 1.5, "values_are": "means over the cells", "cells_without_a_result": 0, "barrier_standard_error_eV": 0.1, "barrier_standard_error_is": "from the 0.14 eV by which such a contact's cells usually scatter", "chemical_potentials_against_the_elements_eV": {"Ga": -0.45, "As": -0.45, "V": -0.26, "Ge": -0.77}, "cells": [{"contact_face": "(110)", "contact_strains_percent": [3.7, 3.7], "area_angstrom2": 68.2, "formula": "As40Ga35Ge12V47", "electron_barrier_eV": 0.5, "hole_barrier_eV": 0.73, "interface_energy_J_per_m2": 0.91, "k_mesh": [4, 4, 1], "largest_force_eV_per_angstrom": 0.048, "relaxation_settled": true, "thickest_mixed_layer_angstrom": 0.0, "contact_atoms": 59, "contact_atoms_over_3.6_angstrom_from_the_semiconductors": 35, "structure_from_the_learned_potential": {"lattice_angstrom": [[4.01, 5.671, 0.0], [-8.019, 5.671, 0.0], [0.17, -0.588, 36.613]], "species": ["V", "V", "V", "V", "Ge", "Ge", "Ge", "Ge", "V", "V", "V", "V", "V", "V", "V", "V", "V", "Ga", "V", "V", "Ga", "As", "As", "As", "As", "As", "As", "Ga", "Ga", "Ga", "Ga", "Ga", "Ga", "As", "As", "As", "Ga", "As", "Ga", "As", "Ga", "As", "Ga", "As", "Ga", "As", "Ga", "As", "Ga", "As", "Ga", "As", "Ga", "As", "Ga", "As", "Ga", "As", "Ga", "As", "Ga", "As", "Ga", "As", "Ga", "As", "Ga", "As", "Ga", "As", "Ga", "As", "Ga", "As", "Ga", "As", "Ga", "As", "As", "As", "Ga", "Ga", "Ga", "As", "Ga", "Ga", "As", "As", "As", "Ga", "As", "As", "As", "As", "V", "V", "V", "V", "V", "V", "V", "V", "V", "V", "V", "V", "Ge", "Ge", "Ge", "Ge", "V", "V", "V", "V", "V", "V", "V", "V", "V", "V", "V", "V", "Ge", "Ge", "Ge", "Ge", "V", "V", "V", "V", "V", "V", "V", "V"], "cartesian_positions_angstrom": [[0.825, 2.341, -15.917], [-0.198, 5.217, -15.889], [-3.235, 5.185, -15.873], [-4.211, 8.023, -15.881], [-1.708, 7.326, -15.24], [-1.776, 3.007, -15.147], [2.349, 4.546, -15.126], [-5.717, 5.9, -15.139], [-0.21, 0.882, -14.247], [-4.294, 3.747, -14.252], [-3.104, 9.54, -14.26], [0.833, 6.677, -14.106], [0.328, 3.653, -13.802], [-1.727, 5.194, -13.698], [-3.711, 6.659, -13.627], [-5.62, 8.067, -13.613], [-2.091, 2.551, -12.589], [-1.338, 7.694, -12.546], [2.632, 5.299, -12.54], [-6.136, 5.265, -12.631], [0.424, 1.803, -12.01], [0.15, 5.189, -12.039], [-3.558, 4.635, -12.055], [-3.902, 9.001, -12.007], [-6.18, 6.948, -10.022], [2.041, 7.234, -10.227], [-1.959, 7.289, -10.034], [-4.123, 11.082, -10.083], [-3.953, 5.836, -9.944], [-0.01, 5.916, -9.729], [-6.04, 8.45, -8.032], [-1.96, 2.839, -8.055], [-1.99, 8.573, -7.986], [-4.061, 9.861, -7.996], [-3.978, 4.285, -8.038], [0.034, 4.246, -7.998], [-4.01, 5.671, -6.015], [-2.005, 7.088, -6.015], [0.0, 0.0, -6.015], [-6.015, 7.088, -6.015], [0.0, 5.671, -6.015], [-2.005, 1.418, -6.015], [-2.005, 8.506, -4.01], [-4.01, 4.253, -4.01], [2.005, 2.835, -4.01], [-4.01, 9.924, -4.01], [-2.005, 2.835, -4.01], [0.0, 4.253, -4.01], [-4.01, 5.671, -2.005], [-2.005, 7.088, -2.005], [0.0, 0.0, -2.005], [-6.015, 7.088, -2.005], [0.0, 5.671, -2.005], [-2.005, 1.418, -2.005], [-2.005, 8.506, 0.0], [-4.01, 4.253, 0.0], [2.005, 2.835, 0.0], [-4.01, 9.924, 0.0], [-2.005, 2.835, 0.0], [0.0, 4.253, 0.0], [-4.01, 5.671, 2.005], [-2.005, 7.088, 2.005], [0.0, 0.0, 2.005], [-6.015, 7.088, 2.005], [0.0, 5.671, 2.005], [-2.005, 1.418, 2.005], [-2.005, 8.506, 4.01], [-4.01, 4.253, 4.01], [2.005, 2.835, 4.01], [-4.01, 9.924, 4.01], [-2.005, 2.835, 4.01], [0.0, 4.253, 4.01], [-4.01, 5.671, 6.015], [-2.005, 7.088, 6.015], [0.0, 0.0, 6.015], [-6.015, 7.088, 6.015], [0.0, 5.671, 6.015], [-2.005, 1.418, 6.015], [0.06, 4.258, 7.997], [-4.023, 4.221, 7.997], [-5.941, 8.548, 7.945], [-2.067, 8.562, 7.975], [-1.95, 2.842, 8.01], [-4.005, 10.01, 8.167], [0.085, 5.996, 9.705], [-3.997, 5.616, 9.98], [-2.034, 7.061, 9.903], [2.109, 7.277, 10.106], [-5.859, 7.411, 10.247], [3.107, 4.958, 10.536], [-3.596, 3.933, 11.934], [0.353, 5.026, 11.969], [0.489, 1.11, 11.989], [-3.393, 8.263, 12.076], [-5.815, 8.908, 12.317], [-2.036, 6.14, 12.36], [-1.278, 2.934, 12.381], [-5.052, 6.015, 12.504], [0.461, 7.393, 13.346], [2.424, 6.0, 13.405], [-3.529, 10.343, 13.416], [-1.479, 8.904, 13.5], [-2.998, 4.685, 14.2], [-0.127, 4.505, 14.255], [-4.092, 7.369, 14.24], [1.026, 1.846, 14.244], [-1.532, 6.717, 14.964], [2.466, 3.891, 14.963], [-1.562, 2.459, 14.971], [-5.543, 5.341, 15.017], [0.982, 6.029, 15.71], [3.96, 6.0, 15.727], [-0.05, 8.839, 15.746], [-3.017, 8.896, 15.766], [-1.535, 4.596, 16.602], [-5.548, 7.454, 16.619], [0.461, 3.182, 16.605], [-3.531, 6.024, 16.624], [-1.024, 7.46, 17.468], [2.977, 4.611, 17.472], [-2.048, 1.758, 17.478], [-6.06, 4.585, 17.486], [-3.539, 3.89, 18.233], [0.458, 1.058, 18.222], [0.467, 5.313, 18.221], [-3.541, 8.15, 18.246], [-2.048, 5.991, 18.957], [1.958, 3.187, 19.004], [-1.023, 3.2, 19.016], [-5.034, 6.038, 18.999], [0.47, 7.433, 19.842], [-3.536, 10.284, 19.855], [2.466, 6.019, 19.848], [-1.528, 8.868, 19.857]]}, "structure_relaxed_in_r2scan": {"lattice_angstrom": [[4.01, 5.671, 0.0], [-8.019, 5.671, 0.0], [0.155, -0.588, 36.601]], "species": ["V", "V", "V", "V", "Ge", "Ge", "Ge", "Ge", "V", "V", "V", "V", "V", "V", "V", "V", "V", "Ga", "V", "V", "Ga", "As", "As", "As", "As", "As", "As", "Ga", "Ga", "Ga", "Ga", "Ga", "Ga", "As", "As", "As", "Ga", "As", "Ga", "As", "Ga", "As", "Ga", "As", "Ga", "As", "Ga", "As", "Ga", "As", "Ga", "As", "Ga", "As", "Ga", "As", "Ga", "As", "Ga", "As", "Ga", "As", "Ga", "As", "Ga", "As", "Ga", "As", "Ga", "As", "Ga", "As", "Ga", "As", "Ga", "As", "Ga", "As", "As", "As", "Ga", "Ga", "Ga", "As", "Ga", "Ga", "As", "As", "As", "Ga", "As", "As", "As", "As", "V", "V", "V", "V", "V", "V", "V", "V", "V", "V", "V", "V", "Ge", "Ge", "Ge", "Ge", "V", "V", "V", "V", "V", "V", "V", "V", "V", "V", "V", "V", "Ge", "Ge", "Ge", "Ge", "V", "V", "V", "V", "V", "V", "V", "V"], "cartesian_positions_angstrom": [[0.83, 2.373, -15.88], [-0.204, 5.235, -15.86], [-3.223, 5.213, -15.841], [-4.196, 8.048, -15.859], [-1.712, 7.337, -15.217], [-1.772, 3.004, -15.146], [2.365, 4.567, -15.127], [-5.716, 5.918, -15.147], [-0.19, 0.914, -14.247], [-4.298, 3.757, -14.28], [-3.111, 9.574, -14.259], [0.856, 6.682, -14.148], [0.324, 3.687, -13.803], [-1.746, 5.177, -13.678], [-3.726, 6.653, -13.61], [-5.626, 8.075, -13.642], [-2.144, 2.531, -12.599], [-1.337, 7.681, -12.539], [2.665, 5.256, -12.523], [-6.089, 5.333, -12.635], [0.421, 1.831, -12.002], [0.191, 5.259, -12.061], [-3.585, 4.613, -12.051], [-3.897, 8.938, -12.017], [-6.208, 6.923, -9.992], [2.028, 7.261, -10.207], [-1.968, 7.301, -10.036], [-4.153, 11.071, -10.077], [-3.967, 5.834, -9.958], [-0.004, 5.921, -9.738], [-6.05, 8.438, -8.027], [-1.956, 2.845, -8.047], [-1.994, 8.575, -7.985], [-4.072, 9.852, -7.979], [-3.975, 4.289, -8.031], [0.036, 4.248, -7.994], [-4.01, 5.671, -6.015], [-2.005, 7.088, -6.015], [0.0, 0.0, -6.015], [-6.015, 7.088, -6.015], [0.0, 5.671, -6.015], [-2.005, 1.418, -6.015], [-2.005, 8.506, -4.01], [-4.01, 4.253, -4.01], [2.005, 2.835, -4.01], [-4.01, 9.924, -4.01], [-2.005, 2.835, -4.01], [0.0, 4.253, -4.01], [-4.01, 5.671, -2.005], [-2.005, 7.088, -2.005], [0.0, 0.0, -2.005], [-6.015, 7.088, -2.005], [0.0, 5.671, -2.005], [-2.005, 1.418, -2.005], [-2.005, 8.506, 0.0], [-4.01, 4.253, 0.0], [2.005, 2.835, 0.0], [-4.01, 9.924, 0.0], [-2.005, 2.835, 0.0], [0.0, 4.253, 0.0], [-4.01, 5.671, 2.005], [-2.005, 7.088, 2.005], [0.0, 0.0, 2.005], [-6.015, 7.088, 2.005], [0.0, 5.671, 2.005], [-2.005, 1.418, 2.005], [-2.005, 8.506, 4.01], [-4.01, 4.253, 4.01], [2.005, 2.835, 4.01], [-4.01, 9.924, 4.01], [-2.005, 2.835, 4.01], [0.0, 4.253, 4.01], [-4.01, 5.671, 6.015], [-2.005, 7.088, 6.015], [0.0, 0.0, 6.015], [-6.015, 7.088, 6.015], [0.0, 5.671, 6.015], [-2.005, 1.418, 6.015], [0.056, 4.27, 8.0], [-4.035, 4.216, 7.99], [-5.952, 8.537, 7.948], [-2.085, 8.555, 7.983], [-1.955, 2.857, 7.991], [-4.017, 10.019, 8.157], [0.105, 6.028, 9.714], [-3.993, 5.584, 9.99], [-2.043, 7.044, 9.911], [2.143, 7.312, 10.069], [-5.797, 7.436, 10.253], [3.052, 4.975, 10.507], [-3.588, 3.939, 11.956], [0.376, 5.08, 12.0], [0.488, 1.162, 12.03], [-3.4, 8.227, 12.092], [-5.845, 8.947, 12.3], [-1.964, 6.133, 12.394], [-1.296, 2.934, 12.357], [-5.068, 6.032, 12.506], [0.473, 7.413, 13.427], [2.436, 6.037, 13.431], [-3.523, 10.338, 13.397], [-1.5, 8.91, 13.52], [-3.006, 4.715, 14.22], [-0.122, 4.536, 14.285], [-4.082, 7.368, 14.252], [1.036, 1.85, 14.272], [-1.536, 6.733, 15.004], [2.478, 3.897, 14.986], [-1.552, 2.487, 15.0], [-5.545, 5.35, 15.037], [0.984, 6.031, 15.745], [3.944, 6.008, 15.748], [-0.051, 8.854, 15.756], [-3.013, 8.897, 15.792], [-1.536, 4.605, 16.624], [-5.561, 7.463, 16.64], [0.453, 3.19, 16.635], [-3.532, 6.041, 16.654], [-1.03, 7.469, 17.505], [2.97, 4.626, 17.493], [-2.042, 1.776, 17.504], [-6.056, 4.606, 17.492], [-3.542, 3.904, 18.243], [0.459, 1.067, 18.239], [0.455, 5.317, 18.24], [-3.542, 8.161, 18.258], [-2.054, 6.007, 18.97], [1.973, 3.187, 18.998], [-1.029, 3.194, 19.017], [-5.053, 6.04, 19.002], [0.456, 7.448, 19.849], [-3.537, 10.291, 19.855], [2.46, 6.026, 19.844], [-1.526, 8.882, 19.877]]}}, {"contact_face": "(110)", "contact_strains_percent": [-2.2, -2.2], "area_angstrom2": 90.9, "formula": "As56Ga54Ge18V68", "electron_barrier_eV": 0.53, "hole_barrier_eV": 0.69, "interface_energy_J_per_m2": 1.1, "rough_electron_barriers_at_the_semiconductors_upper_and_lower_faces_from_the_field_in_its_middle_eV": [0.45, 0.62], "k_mesh": [4, 2, 1], "largest_force_eV_per_angstrom": 0.136, "relaxation_settled": true, "thickest_mixed_layer_angstrom": 0.0, "contact_atoms": 86, "contact_atoms_over_3.6_angstrom_from_the_semiconductors": 50, "structure_from_the_learned_potential": {"lattice_angstrom": [[8.019, 0.0, 0.0], [0.0, 11.341, 0.0], [-1.78, -3.331, 39.514]], "species": ["Ge", "Ge", "Ge", "Ge", "Ge", "Ge", "V", "V", "V", "V", "V", "V", "V", "V", "V", "V", "V", "V", "V", "V", "V", "As", "Ga", "Ga", "As", "As", "As", "Ga", "As", "Ga", "As", "Ga", "As", "As", "Ga", "Ga", "Ga", "Ga", "Ga", "Ga", "As", "As", "As", "As", "Ga", "As", "Ga", "As", "Ga", "As", "Ga", "As", "Ga", "As", "Ga", "As", "Ga", "As", "Ga", "As", "Ga", "As", "Ga", "As", "Ga", "As", "Ga", "As", "Ga", "As", "Ga", "As", "Ga", "As", "Ga", "As", "Ga", "As", "Ga", "As", "Ga", "As", "Ga", "As", "Ga", "As", "Ga", "As", "Ga", "As", "Ga", "As", "Ga", "As", "Ga", "As", "Ga", "As", "Ga", "As", "As", "As", "As", "As", "Ga", "Ga", "Ga", "Ga", "Ga", "Ga", "Ga", "As", "Ga", "As", "As", "As", "As", "Ga", "Ga", "As", "As", "Ga", "Ga", "As", "Ga", "Ga", "As", "As", "Ga", "As", "As", "V", "V", "V", "V", "V", "V", "V", "V", "V", "V", "V", "V", "V", "V", "V", "V", "V", "Ge", "Ge", "Ge", "Ge", "Ge", "Ge", "V", "V", "V", "V", "V", "V", "V", "V", "V", "V", "V", "V", "V", "V", "V", "V", "V", "V", "Ge", "Ge", "Ge", "Ge", "Ge", "Ge", "V", "V", "V", "V", "V", "V", "V", "V", "V", "V", "V", "V", "V", "V", "V", "V", "V", "V"], "cartesian_positions_angstrom": [[7.908, 4.637, -15.419], [3.859, 4.579, -15.383], [5.226, 8.4, -15.282], [6.608, 0.853, -15.248], [2.602, 0.858, -15.233], [1.238, 8.384, -15.182], [4.566, 2.239, -14.38], [4.683, 10.845, -14.328], [7.268, 6.988, -14.282], [1.842, 6.01, -14.277], [7.204, 9.763, -14.252], [1.875, 3.267, -14.204], [0.584, 0.824, -13.688], [4.472, 6.381, -13.712], [5.874, 4.726, -13.712], [7.26, 2.816, -13.649], [2.032, 10.286, -13.606], [3.283, 8.327, -13.494], [0.899, 7.878, -12.6], [3.256, 1.36, -12.634], [6.154, 0.534, -12.574], [0.113, 5.155, -12.552], [5.938, 8.17, -12.372], [3.305, 4.399, -12.347], [5.327, 2.816, -12.063], [4.001, 10.269, -12.018], [0.162, 10.291, -11.983], [1.069, 2.515, -11.848], [1.975, 7.32, -10.256], [3.855, 5.718, -10.229], [5.931, 7.11, -10.093], [0.024, 5.851, -10.061], [6.159, 1.308, -9.898], [2.049, 1.438, -9.889], [4.111, 11.369, -9.815], [0.114, 11.276, -9.716], [1.988, 8.423, -8.071], [5.966, 8.44, -8.04], [6.025, 2.904, -8.017], [2.051, 2.936, -7.953], [4.025, 4.344, -8.113], [0.023, 4.314, -8.099], [3.968, 9.856, -7.957], [8.009, 9.78, -7.888], [0.0, 0.0, -6.015], [6.015, 7.088, -6.015], [0.0, 5.671, -6.015], [6.015, 1.418, -6.015], [4.01, 0.0, -6.015], [2.005, 7.088, -6.015], [4.01, 5.671, -6.015], [2.005, 1.418, -6.015], [2.005, 2.835, -4.01], [0.0, 9.924, -4.01], [2.005, 8.506, -4.01], [0.0, 4.253, -4.01], [6.015, 2.835, -4.01], [4.01, 9.924, -4.01], [6.015, 8.506, -4.01], [4.01, 4.253, -4.01], [4.01, 5.671, -2.005], [2.005, 1.418, -2.005], [4.01, 11.341, -2.005], [2.005, 7.088, -2.005], [8.019, 5.671, -2.005], [6.015, 1.418, -2.005], [8.019, 11.341, -2.005], [6.015, 7.088, -2.005], [6.015, 8.506, 0.0], [4.01, 4.253, 0.0], [6.015, 2.835, 0.0], [4.01, 9.924, 0.0], [2.005, 8.506, 0.0], [0.0, 4.253, 0.0], [2.005, 2.835, 0.0], [0.0, 9.924, 0.0], [0.0, 0.0, 2.005], [6.015, 7.088, 2.005], [0.0, 5.671, 2.005], [6.015, 1.418, 2.005], [4.01, 0.0, 2.005], [2.005, 7.088, 2.005], [4.01, 5.671, 2.005], [2.005, 1.418, 2.005], [2.005, 2.835, 4.01], [0.0, 9.924, 4.01], [2.005, 8.506, 4.01], [0.0, 4.253, 4.01], [6.015, 2.835, 4.01], [4.01, 9.924, 4.01], [6.015, 8.506, 4.01], [4.01, 4.253, 4.01], [4.01, 5.671, 6.015], [2.005, 1.418, 6.015], [4.01, 0.0, 6.015], [2.005, 7.088, 6.015], [0.0, 5.671, 6.015], [6.015, 1.418, 6.015], [0.0, 0.0, 6.015], [6.015, 7.088, 6.015], [7.982, 9.928, 7.995], [8.017, 4.204, 8.025], [4.039, 4.248, 8.029], [4.01, 9.926, 8.044], [1.982, 8.544, 7.976], [2.037, 2.834, 8.013], [6.002, 8.486, 8.03], [6.01, 2.792, 8.044], [-0.003, 11.372, 9.955], [3.975, 5.719, 9.989], [8.013, 5.627, 10.005], [1.967, 7.047, 9.904], [4.032, 11.336, 10.06], [2.009, 1.405, 10.036], [6.039, 7.082, 10.074], [5.996, 1.445, 10.148], [0.267, 9.887, 11.92], [2.148, 8.331, 11.917], [5.77, 3.143, 11.955], [4.112, 9.765, 12.02], [3.747, 4.496, 12.057], [1.953, 2.84, 12.026], [6.212, 8.494, 12.094], [7.852, 4.427, 12.198], [1.023, 0.298, 13.492], [3.398, 10.802, 14.102], [2.094, 7.008, 14.077], [6.085, 6.933, 14.109], [0.675, 3.133, 14.173], [4.851, 2.806, 14.315], [6.587, 11.218, 14.502], [3.005, 4.655, 14.637], [8.027, 5.529, 14.705], [0.142, 8.651, 14.781], [5.298, 9.212, 14.863], [2.619, 1.751, 14.873], [5.461, 5.02, 15.716], [4.11, 6.959, 15.723], [2.759, 8.84, 15.829], [0.065, 1.259, 15.855], [6.766, 3.161, 15.903], [1.436, 10.725, 15.911], [4.193, 11.264, 16.456], [6.855, 7.488, 16.456], [1.5, 3.702, 16.465], [1.412, 6.481, 16.46], [4.075, 2.704, 16.627], [6.785, 10.156, 16.669], [3.457, 5.092, 17.384], [7.483, 5.105, 17.398], [4.775, 8.825, 17.44], [2.122, 1.312, 17.455], [0.789, 8.812, 17.482], [6.13, 1.282, 17.562], [0.14, 2.756, 18.298], [2.83, 10.297, 18.262], [5.481, 6.484, 18.284], [0.131, 11.192, 18.328], [2.776, 7.407, 18.294], [5.461, 3.686, 18.304], [5.456, 10.714, 19.147], [0.117, 6.94, 19.142], [2.803, 3.217, 19.115], [6.796, 8.833, 19.144], [1.464, 5.087, 19.107], [4.111, 1.298, 19.154], [6.819, 1.782, 20.023], [1.456, 9.312, 19.989], [4.13, 5.559, 19.964], [1.452, 0.827, 19.986], [4.139, 8.369, 19.979], [6.824, 4.621, 19.974], [3.442, 10.72, 20.84], [6.14, 6.963, 20.87], [0.806, 3.207, 20.844], [7.461, 10.726, 20.855], [2.123, 6.962, 20.869], [4.806, 3.204, 20.849], [5.442, 0.813, 21.658], [0.124, 8.374, 21.756], [2.798, 4.608, 21.722], [5.464, 9.32, 21.739], [0.116, 5.544, 21.768], [2.802, 1.768, 21.68], [2.814, 8.841, 22.593], [5.478, 5.077, 22.597], [0.114, 1.307, 22.511], [4.147, 6.962, 22.58], [6.818, 3.233, 22.564], [1.437, 10.71, 22.552], [4.117, 11.204, 23.364], [6.798, 7.401, 23.48], [1.419, 3.635, 23.419], [6.85, 10.292, 23.432], [1.479, 6.488, 23.44], [4.127, 2.739, 23.393]]}, "structure_relaxed_in_r2scan": {"lattice_angstrom": [[8.019, 0.0, 0.0], [0.0, 11.341, 0.0], [-1.762, -3.46, 39.519]], "species": ["Ge", "Ge", "Ge", "Ge", "Ge", "Ge", "V", "V", "V", "V", "V", "V", "V", "V", "V", "V", "V", "V", "V", "V", "V", "As", "Ga", "Ga", "As", "As", "As", "Ga", "As", "Ga", "As", "Ga", "As", "As", "Ga", "Ga", "Ga", "Ga", "Ga", "Ga", "As", "As", "As", "As", "Ga", "As", "Ga", "As", "Ga", "As", "Ga", "As", "Ga", "As", "Ga", "As", "Ga", "As", "Ga", "As", "Ga", "As", "Ga", "As", "Ga", "As", "Ga", "As", "Ga", "As", "Ga", "As", "Ga", "As", "Ga", "As", "Ga", "As", "Ga", "As", "Ga", "As", "Ga", "As", "Ga", "As", "Ga", "As", "Ga", "As", "Ga", "As", "Ga", "As", "Ga", "As", "Ga", "As", "Ga", "As", "As", "As", "As", "As", "Ga", "Ga", "Ga", "Ga", "Ga", "Ga", "Ga", "As", "Ga", "As", "As", "As", "As", "Ga", "Ga", "As", "As", "Ga", "Ga", "As", "Ga", "Ga", "As", "As", "Ga", "As", "As", "V", "V", "V", "V", "V", "V", "V", "V", "V", "V", "V", "V", "V", "V", "V", "V", "V", "Ge", "Ge", "Ge", "Ge", "Ge", "Ge", "V", "V", "V", "V", "V", "V", "V", "V", "V", "V", "V", "V", "V", "V", "V", "V", "V", "V", "Ge", "Ge", "Ge", "Ge", "Ge", "Ge", "V", "V", "V", "V", "V", "V", "V", "V", "V", "V", "V", "V", "V", "V", "V", "V", "V", "V"], "cartesian_positions_angstrom": [[7.893, 4.765, -15.427], [3.853, 4.715, -15.423], [5.224, 8.534, -15.329], [6.621, 0.971, -15.284], [2.59, 1.011, -15.271], [1.228, 8.522, -15.226], [4.577, 2.366, -14.399], [4.65, 11.059, -14.408], [7.271, 7.128, -14.321], [1.83, 6.166, -14.288], [7.178, 9.84, -14.198], [1.865, 3.418, -14.215], [0.601, 0.931, -13.706], [4.283, 6.38, -13.606], [5.844, 4.86, -13.714], [7.271, 2.918, -13.662], [2.061, 10.398, -13.63], [3.322, 8.419, -13.629], [0.954, 7.978, -12.633], [3.309, 1.366, -12.662], [6.232, 0.743, -12.564], [0.141, 5.231, -12.572], [5.88, 8.07, -12.344], [3.227, 4.355, -12.246], [5.317, 2.957, -12.055], [4.165, 10.297, -12.113], [0.196, 10.38, -12.012], [1.115, 2.599, -11.847], [1.904, 7.358, -10.215], [3.777, 5.734, -10.202], [5.903, 7.078, -10.077], [0.018, 5.828, -10.044], [6.182, 1.253, -9.883], [2.074, 1.418, -9.919], [4.132, 11.326, -9.865], [0.144, 11.259, -9.717], [1.991, 8.43, -8.045], [5.968, 8.447, -8.044], [6.017, 2.879, -8.045], [2.055, 2.913, -7.97], [4.02, 4.338, -8.098], [0.017, 4.284, -8.085], [3.97, 9.856, -7.956], [8.015, 9.774, -7.873], [0.0, 0.0, -6.015], [6.015, 7.088, -6.015], [0.0, 5.671, -6.015], [6.015, 1.418, -6.015], [4.01, 0.0, -6.015], [2.005, 7.088, -6.015], [4.01, 5.671, -6.015], [2.005, 1.418, -6.015], [2.005, 2.835, -4.01], [0.0, 9.924, -4.01], [2.005, 8.506, -4.01], [0.0, 4.253, -4.01], [6.015, 2.835, -4.01], [4.01, 9.924, -4.01], [6.015, 8.506, -4.01], [4.01, 4.253, -4.01], [4.01, 5.671, -2.005], [2.005, 1.418, -2.005], [4.01, 11.341, -2.005], [2.005, 7.088, -2.005], [8.019, 5.671, -2.005], [6.015, 1.418, -2.005], [8.019, 11.341, -2.005], [6.015, 7.088, -2.005], [6.015, 8.506, 0.0], [4.01, 4.253, 0.0], [6.015, 2.835, 0.0], [4.01, 9.924, 0.0], [2.005, 8.506, 0.0], [0.0, 4.253, 0.0], [2.005, 2.835, 0.0], [0.0, 9.924, 0.0], [0.0, 0.0, 2.005], [6.015, 7.088, 2.005], [0.0, 5.671, 2.005], [6.015, 1.418, 2.005], [4.01, 0.0, 2.005], [2.005, 7.088, 2.005], [4.01, 5.671, 2.005], [2.005, 1.418, 2.005], [2.005, 2.835, 4.01], [0.0, 9.924, 4.01], [2.005, 8.506, 4.01], [0.0, 4.253, 4.01], [6.015, 2.835, 4.01], [4.01, 9.924, 4.01], [6.015, 8.506, 4.01], [4.01, 4.253, 4.01], [4.01, 5.671, 6.015], [2.005, 1.418, 6.015], [4.01, 0.0, 6.015], [2.005, 7.088, 6.015], [0.0, 5.671, 6.015], [6.015, 1.418, 6.015], [0.0, 0.0, 6.015], [6.015, 7.088, 6.015], [7.973, 9.934, 7.987], [8.009, 4.21, 8.019], [4.034, 4.247, 8.017], [4.005, 9.926, 8.034], [1.971, 8.555, 7.981], [2.026, 2.835, 8.02], [5.997, 8.488, 8.034], [6.008, 2.786, 8.057], [-0.01, 11.366, 9.956], [3.951, 5.724, 9.972], [8.004, 5.614, 10.022], [1.944, 7.059, 9.894], [4.03, 11.327, 10.06], [2.005, 1.395, 10.019], [6.028, 7.077, 10.057], [5.993, 1.444, 10.154], [0.246, 9.888, 11.926], [2.127, 8.312, 11.944], [5.754, 3.161, 11.981], [4.086, 9.764, 12.026], [3.716, 4.509, 12.025], [1.994, 2.785, 12.036], [6.19, 8.495, 12.086], [7.867, 4.408, 12.194], [1.038, 0.292, 13.497], [3.449, 10.856, 14.096], [2.08, 7.011, 14.094], [6.145, 6.969, 14.13], [0.702, 3.149, 14.19], [4.848, 2.863, 14.33], [6.576, 11.168, 14.526], [3.074, 4.736, 14.659], [7.996, 5.501, 14.772], [0.193, 8.702, 14.816], [5.261, 9.174, 14.874], [2.613, 1.744, 14.903], [5.48, 5.019, 15.75], [4.125, 6.998, 15.746], [2.76, 8.877, 15.878], [0.086, 1.246, 15.862], [6.78, 3.168, 15.907], [1.471, 10.726, 15.948], [4.236, 11.256, 16.471], [6.866, 7.519, 16.49], [1.517, 3.702, 16.491], [1.425, 6.491, 16.488], [4.07, 2.703, 16.632], [6.805, 10.151, 16.712], [3.464, 5.096, 17.394], [7.498, 5.113, 17.421], [4.791, 8.84, 17.483], [2.138, 1.319, 17.494], [0.804, 8.827, 17.522], [6.137, 1.302, 17.592], [0.136, 2.753, 18.309], [2.831, 10.294, 18.277], [5.475, 6.488, 18.271], [0.149, 11.227, 18.341], [2.804, 7.422, 18.287], [5.488, 3.7, 18.303], [5.473, 10.722, 19.159], [0.128, 6.941, 19.144], [2.831, 3.215, 19.131], [6.817, 8.846, 19.141], [1.475, 5.098, 19.119], [4.118, 1.3, 19.164], [6.839, 1.781, 20.025], [1.471, 9.325, 20.016], [4.152, 5.561, 19.97], [1.458, 0.811, 20.022], [4.147, 8.368, 20.009], [6.829, 4.61, 19.992], [3.464, 10.725, 20.852], [6.153, 6.961, 20.865], [0.82, 3.204, 20.831], [7.47, 10.731, 20.857], [2.138, 6.968, 20.864], [4.828, 3.204, 20.853], [5.45, 0.811, 21.684], [0.132, 8.379, 21.735], [2.804, 4.611, 21.707], [5.486, 9.326, 21.72], [0.147, 5.553, 21.734], [2.823, 1.779, 21.669], [2.822, 8.838, 22.591], [5.489, 5.084, 22.602], [0.11, 1.319, 22.509], [4.168, 6.97, 22.561], [6.835, 3.219, 22.561], [1.452, 10.734, 22.528], [4.126, 11.22, 23.391], [6.83, 7.397, 23.473], [1.442, 3.647, 23.364], [6.847, 10.294, 23.448], [1.478, 6.492, 23.435], [4.122, 2.723, 23.4]]}}], "notes_on_the_results": {"notes": ["in cell 1 the two interfaces together are rich in the semiconductor's anions, as the search could choose among a face's endings and add atoms; a real contact with fewer to draw on could have another barrier", "the search could add or remove atoms at the chemical potentials given, as if from a reservoir, and the interface energy includes what that gained; had the two crystals been their only source, with pure elements left over, the same cells would give 1.50 J/m², or less if those elements reacted in turn", "the calculated gap is 0.2 to 0.4 eV narrower than the measured one"]}, "run_times": ["structure search with the learned potential PET-MAD, 2 runs (134 to 196 atoms): 1,104 to 1,154 s each on 16 vCPUs (AMD EPYC).", "r²SCAN relaxation in our DFT code (134 atoms): 146 s on 16 vCPUs (AMD EPYC).", "r²SCAN single point in our DFT code (134 atoms): 1,363 s on 16 vCPUs (AMD EPYC).", "r²SCAN relaxation in our DFT code (196 atoms): 385 s on 60 vCPUs (AMD EPYC).", "r²SCAN single point in our DFT code (196 atoms): 224 s on 60 vCPUs (Intel Xeon)."]}